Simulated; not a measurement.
{"series": "Core levels of the products of the adsorption of AcOH on GaN(10-10)", "what_changes": "how the surface is ended", "about": "These values are gathered from the members' own records, and the series may have further members that aren't given here. A pair of members is compared in the methods that have both. The methods disagree on it if two put it in opposite orders, each by more than any stated margin, and it's otherwise too close to tell if one is within that margin. Signs are counted likewise. A percentage is null where the mean size is within the margin. Agreement between methods doesn't show that they're right.", "quantities": [{"quantity": "O 1s binding energy from the clean face's vacuum level, in eV", "methods_and_checks": ["Plane-wave PAW DFT in VASP 6.6.1, as the difference of total energies with and without a core hole, corrected on a surface for the hole's periodic images. Each functional takes the same structure, which r²SCAN+rVV10 in our DFT code relaxed, mostly from a learned potential's proposal. Each element's binding energies are tied to one measured line, so the functionals' agreement on their size shows little, and it's their changes between members that test them. The runs have a frozen core, and on our test molecules r²SCAN's 2p shifts of Al, Si, P and S were on average 6 to 7% larger than all-electron PySCF's, by up to 0.6 eV, and some metals' were off by as large a share or more. A small shift whose initial- and final-state parts nearly cancel can be off by a larger one. A member with unlike atoms of an element gives the sort that its note names. Unless the quantity names an element, that atom can be of another element from one member to the next, as the one that binds comes first. Outside metals each face has its own zero, its vacuum level, so a change of binding energy between faces includes that of their potentials, and spectra wouldn't show it as it stands. Members can differ in their site and coverage, and their own records have the known errors."], "members": [{"member": "bare GaN(10-10)", "note": "1s of O in C2H3O2, bonded to C, and to Ga of the surface; its sort is unchecked against measurements", "r²SCAN": 537.53, "HSE06": 537.46, "PBEsol": 537.57}, {"member": "GaN(10-10), with one NH₂ on each top Ga and one H on each top N", "note": "1s of O in C2H3O2 (which has no bond to the surface), bonded to C; its sort is unchecked against measurements", "r²SCAN": 534.94, "HSE06": 534.9, "PBEsol": 535.01}], "agreement": {"margin": 0.1, "all methods": {"on_each_member's_sign": {"agree": 2, "disagree": 0}, "on_each_pair's_order": {"agree": 1, "disagree": 0}}, "HSE06 against r²SCAN": {"on_each_member's_sign": {"agree": 2, "disagree": 0}, "on_each_pair's_order": {"agree": 1, "disagree": 0}, "mean_difference": -0.055, "mean_absolute_difference_as_percent_of_the_mean_size": 0.0, "mean_absolute_difference_in_changes_between_members_as_percent_of_their_mean_size": 1.2}, "PBEsol against r²SCAN": {"on_each_member's_sign": {"agree": 2, "disagree": 0}, "on_each_pair's_order": {"agree": 1, "disagree": 0}, "mean_difference": 0.055, "mean_absolute_difference_as_percent_of_the_mean_size": 0.0, "mean_absolute_difference_in_changes_between_members_as_percent_of_their_mean_size": 1.2}}}, {"quantity": "shift from free AcOH's O bonded to C, in eV", "methods_and_checks": ["Plane-wave PAW DFT in VASP 6.6.1, as the difference of total energies with and without a core hole, corrected on a surface for the hole's periodic images. Each functional takes the same structure, which r²SCAN+rVV10 in our DFT code relaxed, mostly from a learned potential's proposal. Each element's binding energies are tied to one measured line, so the functionals' agreement on their size shows little, and it's their changes between members that test them. The runs have a frozen core, and on our test molecules r²SCAN's 2p shifts of Al, Si, P and S were on average 6 to 7% larger than all-electron PySCF's, by up to 0.6 eV, and some metals' were off by as large a share or more. A small shift whose initial- and final-state parts nearly cancel can be off by a larger one. A member with unlike atoms of an element gives the sort that its note names. Unless the quantity names an element, that atom can be of another element from one member to the next, as the one that binds comes first. Outside metals each face has its own zero, its vacuum level, so a change of binding energy between faces includes that of their potentials, and spectra wouldn't show it as it stands. Members can differ in their site and coverage, and their own records have the known errors."], "members": [{"member": "bare GaN(10-10)", "note": "1s of O in C2H3O2, bonded to C, and to Ga of the surface; counted from free AcOH's O bonded to C; its sort is unchecked against measurements", "r²SCAN": -0.66, "HSE06": -0.73, "PBEsol": -0.69}, {"member": "GaN(10-10), with one NH₂ on each top Ga and one H on each top N", "note": "1s of O in C2H3O2 (which has no bond to the surface), bonded to C; counted from free AcOH's O bonded to C; its sort is unchecked against measurements", "r²SCAN": -3.24, "HSE06": -3.29, "PBEsol": -3.25}], "agreement": {"margin": 0.1, "all methods": {"on_each_member's_sign": {"agree": 2, "disagree": 0}, "on_each_pair's_order": {"agree": 1, "disagree": 0}}, "HSE06 against r²SCAN": {"on_each_member's_sign": {"agree": 2, "disagree": 0}, "on_each_pair's_order": {"agree": 1, "disagree": 0}, "mean_difference": -0.06, "mean_absolute_difference_as_percent_of_the_mean_size": 3.1, "mean_absolute_difference_in_changes_between_members_as_percent_of_their_mean_size": 0.8}, "PBEsol against r²SCAN": {"on_each_member's_sign": {"agree": 2, "disagree": 0}, "on_each_pair's_order": {"agree": 1, "disagree": 0}, "mean_difference": -0.02, "mean_absolute_difference_as_percent_of_the_mean_size": 1.0, "mean_absolute_difference_in_changes_between_members_as_percent_of_their_mean_size": 0.8}}}, {"quantity": "C 1s binding energy from the clean face's vacuum level, in eV", "methods_and_checks": ["Plane-wave PAW DFT in VASP 6.6.1, as the difference of total energies with and without a core hole, corrected on a surface for the hole's periodic images. Each functional takes the same structure, which r²SCAN+rVV10 in our DFT code relaxed, mostly from a learned potential's proposal. Each element's binding energies are tied to one measured line, so the functionals' agreement on their size shows little, and it's their changes between members that test them. The runs have a frozen core, and on our test molecules r²SCAN's 2p shifts of Al, Si, P and S were on average 6 to 7% larger than all-electron PySCF's, by up to 0.6 eV, and some metals' were off by as large a share or more. A small shift whose initial- and final-state parts nearly cancel can be off by a larger one. A member with unlike atoms of an element gives the sort that its note names. Unless the quantity names an element, that atom can be of another element from one member to the next, as the one that binds comes first. Outside metals each face has its own zero, its vacuum level, so a change of binding energy between faces includes that of their potentials, and spectra wouldn't show it as it stands. Members can differ in their site and coverage, and their own records have the known errors."], "members": [{"member": "bare GaN(10-10)", "note": "1s of C in C2H3O2, bonded to 2 O and C; its own record has a doubt; its sort is unchecked against measurements. Its energy was slow to settle, probably as electrons drifted into a level that the hole pulls down, so every functional's value may include some or all of that transfer.", "r²SCAN": 293.63, "HSE06": 294.02, "PBEsol": 293.61}, {"member": "GaN(10-10), with one NH₂ on each top Ga and one H on each top N", "note": "1s of C in C2H3O2 (which has no bond to the surface), bonded to 2 O and C; its sort is unchecked against measurements", "r²SCAN": 292.06, "HSE06": 292.29, "PBEsol": 291.95}], "agreement": {"margin": 0.1, "all methods": {"on_each_member's_sign": {"agree": 2, "disagree": 0}, "on_each_pair's_order": {"agree": 1, "disagree": 0}}, "HSE06 against r²SCAN": {"on_each_member's_sign": {"agree": 2, "disagree": 0}, "on_each_pair's_order": {"agree": 1, "disagree": 0}, "mean_difference": 0.31, "mean_absolute_difference_as_percent_of_the_mean_size": 0.1, "mean_absolute_difference_in_changes_between_members_as_percent_of_their_mean_size": 10.2}, "PBEsol against r²SCAN": {"on_each_member's_sign": {"agree": 2, "disagree": 0}, "on_each_pair's_order": {"agree": 1, "disagree": 0}, "mean_difference": -0.065, "mean_absolute_difference_as_percent_of_the_mean_size": 0.0, "mean_absolute_difference_in_changes_between_members_as_percent_of_their_mean_size": 5.7}}}, {"quantity": "shift from free AcOH's C bonded to 2 O and C, in eV", "methods_and_checks": ["Plane-wave PAW DFT in VASP 6.6.1, as the difference of total energies with and without a core hole, corrected on a surface for the hole's periodic images. Each functional takes the same structure, which r²SCAN+rVV10 in our DFT code relaxed, mostly from a learned potential's proposal. Each element's binding energies are tied to one measured line, so the functionals' agreement on their size shows little, and it's their changes between members that test them. The runs have a frozen core, and on our test molecules r²SCAN's 2p shifts of Al, Si, P and S were on average 6 to 7% larger than all-electron PySCF's, by up to 0.6 eV, and some metals' were off by as large a share or more. A small shift whose initial- and final-state parts nearly cancel can be off by a larger one. A member with unlike atoms of an element gives the sort that its note names. Unless the quantity names an element, that atom can be of another element from one member to the next, as the one that binds comes first. Outside metals each face has its own zero, its vacuum level, so a change of binding energy between faces includes that of their potentials, and spectra wouldn't show it as it stands. Members can differ in their site and coverage, and their own records have the known errors."], "members": [{"member": "bare GaN(10-10)", "note": "1s of C in C2H3O2, bonded to 2 O and C; counted from free AcOH's C bonded to 2 O and C; its own record has a doubt; its sort is unchecked against measurements. Its energy was slow to settle, probably as electrons drifted into a level that the hole pulls down, so every functional's value may include some or all of that transfer.", "r²SCAN": -1.63, "HSE06": -1.46, "PBEsol": -1.56}, {"member": "GaN(10-10), with one NH₂ on each top Ga and one H on each top N", "note": "1s of C in C2H3O2 (which has no bond to the surface), bonded to 2 O and C; counted from free AcOH's C bonded to 2 O and C; its sort is unchecked against measurements", "r²SCAN": -3.2, "HSE06": -3.18, "PBEsol": -3.21}], "agreement": {"margin": 0.1, "all methods": {"on_each_member's_sign": {"agree": 2, "disagree": 0}, "on_each_pair's_order": {"agree": 1, "disagree": 0}}, "HSE06 against r²SCAN": {"on_each_member's_sign": {"agree": 2, "disagree": 0}, "on_each_pair's_order": {"agree": 1, "disagree": 0}, "mean_difference": 0.095, "mean_absolute_difference_as_percent_of_the_mean_size": 3.9, "mean_absolute_difference_in_changes_between_members_as_percent_of_their_mean_size": 9.6}, "PBEsol against r²SCAN": {"on_each_member's_sign": {"agree": 2, "disagree": 0}, "on_each_pair's_order": {"agree": 1, "disagree": 0}, "mean_difference": 0.03, "mean_absolute_difference_as_percent_of_the_mean_size": 1.7, "mean_absolute_difference_in_changes_between_members_as_percent_of_their_mean_size": 5.1}}}, {"quantity": "shift from free AcOH's C bonded to 3 H and C, in eV", "methods_and_checks": ["Plane-wave PAW DFT in VASP 6.6.1, as the difference of total energies with and without a core hole, corrected on a surface for the hole's periodic images. Each functional takes the same structure, which r²SCAN+rVV10 in our DFT code relaxed, mostly from a learned potential's proposal. Each element's binding energies are tied to one measured line, so the functionals' agreement on their size shows little, and it's their changes between members that test them. The runs have a frozen core, and on our test molecules r²SCAN's 2p shifts of Al, Si, P and S were on average 6 to 7% larger than all-electron PySCF's, by up to 0.6 eV, and some metals' were off by as large a share or more. A small shift whose initial- and final-state parts nearly cancel can be off by a larger one. A member with unlike atoms of an element gives the sort that its note names. Unless the quantity names an element, that atom can be of another element from one member to the next, as the one that binds comes first. Outside metals each face has its own zero, its vacuum level, so a change of binding energy between faces includes that of their potentials, and spectra wouldn't show it as it stands. Members can differ in their site and coverage, and their own records have the known errors."], "members": [{"member": "bare GaN(10-10)", "note": "1s of C in C2H3O2, bonded to 3 H and C; counted from free AcOH's C bonded to 3 H and C; its sort is unchecked against measurements", "r²SCAN": -0.91, "HSE06": -0.92, "PBEsol": -0.93}, {"member": "GaN(10-10), with one NH₂ on each top Ga and one H on each top N", "note": "1s of C in C2H3O2 (which has no bond to the surface), bonded to 3 H and C; counted from free AcOH's C bonded to 3 H and C; its sort is unchecked against measurements", "r²SCAN": -2.41, "HSE06": -2.38, "PBEsol": -2.42}], "agreement": {"margin": 0.1, "all methods": {"on_each_member's_sign": {"agree": 2, "disagree": 0}, "on_each_pair's_order": {"agree": 1, "disagree": 0}}, "HSE06 against r²SCAN": {"on_each_member's_sign": {"agree": 2, "disagree": 0}, "on_each_pair's_order": {"agree": 1, "disagree": 0}, "mean_difference": 0.01, "mean_absolute_difference_as_percent_of_the_mean_size": 1.2, "mean_absolute_difference_in_changes_between_members_as_percent_of_their_mean_size": 2.7}, "PBEsol against r²SCAN": {"on_each_member's_sign": {"agree": 2, "disagree": 0}, "on_each_pair's_order": {"agree": 1, "disagree": 0}, "mean_difference": -0.015, "mean_absolute_difference_as_percent_of_the_mean_size": 0.9, "mean_absolute_difference_in_changes_between_members_as_percent_of_their_mean_size": 0.7}}}, {"quantity": "shift from the substrate's own line, of a surface atom that the species has changed, in eV", "methods_and_checks": ["Plane-wave PAW DFT in VASP 6.6.1, as the difference of total energies with and without a core hole, corrected on a surface for the hole's periodic images. Each functional takes the same structure, which r²SCAN+rVV10 in our DFT code relaxed, mostly from a learned potential's proposal. Each element's binding energies are tied to one measured line, so the functionals' agreement on their size shows little, and it's their changes between members that test them. The runs have a frozen core, and on our test molecules r²SCAN's 2p shifts of Al, Si, P and S were on average 6 to 7% larger than all-electron PySCF's, by up to 0.6 eV, and some metals' were off by as large a share or more. A small shift whose initial- and final-state parts nearly cancel can be off by a larger one. A member with unlike atoms of an element gives the sort that its note names. Unless the quantity names an element, that atom can be of another element from one member to the next, as the one that binds comes first. Outside metals each face has its own zero, its vacuum level, so a change of binding energy between faces includes that of their potentials, and spectra wouldn't show it as it stands. Members can differ in their site and coverage, and their own records have the known errors."], "members": [{"member": "bare GaN(10-10)", "note": "2p3/2 of surface Ga bonded to 3 N, and to O of the species; the mean of 1 at 0.30 and 1 at 0.85 in r²SCAN; its sort is unchecked against measurements", "r²SCAN": 0.57, "HSE06": 0.61, "PBEsol": 0.54}, {"member": "GaN(10-10), with one NH₂ on each top Ga and one H on each top N", "note": "1s of surface N bonded to 3 H and Ga; its sort is unchecked against measurements", "r²SCAN": 2.8, "HSE06": 2.78, "PBEsol": 2.53}], "agreement": {"margin": 0.1, "all methods": {"on_each_member's_sign": {"agree": 2, "disagree": 0}, "on_each_pair's_order": {"agree": 1, "disagree": 0}}, "HSE06 against r²SCAN": {"on_each_member's_sign": {"agree": 2, "disagree": 0}, "on_each_pair's_order": {"agree": 1, "disagree": 0}, "mean_difference": 0.01, "mean_absolute_difference_as_percent_of_the_mean_size": 1.8, "mean_absolute_difference_in_changes_between_members_as_percent_of_their_mean_size": 2.7}, "PBEsol against r²SCAN": {"on_each_member's_sign": {"agree": 2, "disagree": 0}, "on_each_pair's_order": {"agree": 1, "disagree": 0}, "mean_difference": -0.15, "mean_absolute_difference_as_percent_of_the_mean_size": 8.9, "mean_absolute_difference_in_changes_between_members_as_percent_of_their_mean_size": 10.8}}}]}